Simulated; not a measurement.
{"formula": "Bi3AsS6", "space_group": "Cmc2_1", "property": "spin–orbit splittings at the band edges", "method": {"name": "r²SCAN with spin–orbit coupling", "program": "dft", "known_error": "In our tests on 11 semiconductors with no atom heavier than tellurium, r²SCAN's split-off energies were typically 5% under the measured ones (in Carrier and Wei, arXiv:cond-mat/0403409), while its gaps are usually too narrow, and its spin splittings have had only one test against measurement (Sakano et al., arXiv:1205.3005)."}, "notes": ["The bands, and so the gap, were made self-consistent with spin–orbit coupling, with no atom moved.", "Coordinates of k are in the reciprocal axes of the conventional cell.", "The remaining notes are on the crystal's structure and ground state.", "Without spin–orbit coupling, the gap in r²SCAN+rVV10 of a compound of Pb, Bi or Po can be far wider than the real one, as it is in PbTe and Bi₂Te₃.", "With spin–orbit coupling a gap in r²SCAN+rVV10 is usually too narrow, so it needn't be nearer the real one than the gap without."], "structure": {"cell": {"a": 10.864, "b": 13.618, "c": 6.904}, "sites": [["Bi", "4a", 0, 0.1069, 0], ["Bi", "8b", 0.192, 0.3888, 0.025], ["As", "4a", 0, 0.3324, 0.5966], ["S", "4a", 0, 0.2688, 0.2079], ["S", "4a", 0, 0.4721, 0.8176], ["S", "8b", 0.1556, 0.2451, 0.7356], ["S", "8b", 0.169, 0.0266, 0.2393]], "relaxed_in": "r²SCAN+rVV10", "starting_structure": "a calculated one from the Alexandria database"}, "values": {"r²SCAN_gap_without_the_coupling_eV": 1.6, "r²SCAN_gap_with_the_coupling_eV": 1.11, "valence_top_at": "near k = (0.5, 0.5, 0.17)", "conduction_bottom_at": "near k = (0.29, 0.67, 0.31)", "valence_spin_splitting_meV": 13, "conduction_spin_splitting_meV": 260}, "ground_state": {"method": "r²SCAN+rVV10", "program": "dft", "energy_above_hull_meV_per_atom": 89, "magnetic_order": "none"}, "notes_on_the_results": {"notes": ["Without the coupling, neither edge is a threefold level that lies clear of the other bands, so no split-off energy is given.", "Spins at the valence edge: the band's two branches lie 13 meV apart. The edge lies 0.152 Å⁻¹ from the zone-boundary point k = (0.5, 0.5, 0), where time reversal makes them meet, and 16 meV higher than the band there. That is more than the splitting, so the edge has been moved by something else, and no linear coefficient describes it. Close to that point the band's branches part by 2αk, with α of 0.17 eV Å roughly along [2 −3 0] and 0.08 across it, which doesn't count as the edge's.", "Spins at the conduction edge: the band's two branches lie 257 meV apart. The edge is a valley away from the k-points at which time reversal makes them meet, so it has no linear coefficient. Of such points the band comes nearest to the edge at Γ, 43 meV higher, near which its branches part by 2αk, with α of 0.99 eV Å along [0 1 0], 0.41 along [1 0 0], and next to nothing at right angles to both."]}, "run_times": {"this_property": ["r²SCAN single point, 2 runs (20 atoms): 20 s (24 k-points) and 80 s (90 k-points) on 4 vCPUs (AMD EPYC).", "r²SCAN single point with band energies, 3 runs (20 atoms, 24 k-points): from 19 s (bands at 35 k-points) to 24 s (bands at 41 k-points) on 16 vCPUs (AMD EPYC), summing to 62 s.", "r²SCAN single point with band energies (20 atoms, 24 k-points, bands at 8 k-points): 25 s on 4 vCPUs (AMD EPYC).", "r²SCAN+SOC single point with band energies (20 atoms, 24 k-points, with a search for the band edges over many further k-points): 2.0 min on 16 vCPUs (AMD EPYC).", "Together these used 57 vCPU-minutes."]}}